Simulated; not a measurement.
{"formula": "NaGd2OsO6", "space_group": "P2_1/c", "property": "Mössbauer parameters", "of": {"nucleus": "155Gd"}, "method": {"name": "r²SCAN", "program": "dft", "known_error": "In our tests its isomer shifts missed 17 measured ones by 0.02 mm/s on average, of a range of 0.7."}, "notes": ["The parameters are for atoms at rest. Velocities are for the γ ray of 86.5 keV. The coupling is eQVzz, for the ground level's tabulated quadrupole moment Q of +1270 mb (Stone, IAEA, INDC(NDS)-0833, 2021).", "The isomer shift is against a source in SmPd₃, from the density at the nucleus by a straight line that is fitted to the measured shifts of 17 sites. Thirteen of those sites are in closely related silicides, and none is in an oxide. In our tests on three metals, Vzz was 0.4 to 1.6 times the measured one.", "Spin–orbit coupling is left out, which can move the gradients at and beside Gd and Os. In our tests it moved some heavy elements' by next to nothing, and Bi's in Bi₂Se₃ by over half.", "The gradients are those of the magnetic state, whose order, uneven filling of the orbitals or slight distortion can give a site a gradient or an asymmetry that the structure's symmetry forbids.", "The remaining notes are on the crystal's structure and ground state.", "With spin–orbit coupling a gap in r²SCAN is usually too narrow, so it needn't be nearer the real one than the gap without.", "The magnetic orders were compared without spin–orbit coupling, which is strong on Os, and can change which is lowest.", "r²SCAN can choose the wrong magnetic order, or give one to a crystal that really has none."], "caution": "The crystal's structure or ground state is in some doubt; see the notes after the results.", "values": {"sites": {"Gd": {"isomer_shift_mm_per_s": 0.55, "quadrupole_coupling_mm_per_s": -8.16, "Vzz_1e21_V_per_m2": -18.5, "asymmetry": 0.76, "Vzz_axis": "towards a neighbouring O"}}}, "structure": {"cell": {"a": 5.435, "b": 5.848, "c": 9.478, "beta": 123.8}, "sites": [["Na", "2a", 0, 0, 0], ["Gd", "4e", 0.2206, 0.0732, 0.745], ["Os", "2d", 0.5, 0, 0.5], ["O", "4e", 0.1485, 0.1727, 0.4452], ["O", "4e", 0.2612, 0.7166, 0.4226], ["O", "4e", 0.4042, 0.0604, 0.2706]], "relaxed_in": "r²SCAN", "starting_structure": "a calculated one from the Open Quantum Materials Database"}, "ground_state": {"method": "r²SCAN", "program": "dft", "energy_above_hull_meV_per_atom": 0, "magnetic_order": "antiferromagnetic"}, "notes_on_the_results": {"notes": ["No hyperfine field is given, since in our tests at Eu and Gd its contact part was 3 to 8 times the whole measured field.", "The remaining notes are on the crystal's structure and ground state.", "The ground state's band edges weren't searched for again with spin–orbit coupling, so its gap with that may be too wide.", "Without a U, the gap in r²SCAN of a compound with moments on an open d shell can be several times too narrow."]}, "run_times": {"this_property": ["r²SCAN single point with electric field gradients (40 atoms, 80 k-points, spin-polarised): 98 s on 16 vCPUs (Intel Xeon)."]}}